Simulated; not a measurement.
{"material": "Fm-3m Co₂FeAl(110) on P4₂/mnm RuO₂(100)", "family": "joints between two conductors", "design": {"substrate": "RuO2", "film": "Co2FeAl", "fit": 1}, "method": "Our DFT code. r²SCAN+rVV10 with PAW at 480 eV and a dipole correction, on two stoichiometric slabs that meet at one interface, in vacuum. Each slab is about 12 Å thick. The learned potential PET-MAD, with D3, thins the strained film, relaxes each slab's far face, and searches the placings of a few stored endings. It moves a magnetic metal, and some other magnets, only as a whole, and those thin as a usual metal does. For up to three pairs of endings, DFT then relaxes up to 6 Å on each side of the interface, with the rest of the film rigid, and the same atoms of each slab alone. The values are those of the pair with the highest work of separation less the cost of its two cuts, which is the potential's less what the bare slabs gain in DFT. The crystals were relaxed once beforehand in VASP's r²SCAN+rVV10, and PET-MAD ranked their faces.", "check_against_measurements": {"summary": "The works were compared with published values for 30 pairs. The 6 pairs of solid elements, whose values rest on estimated surface energies, were 0.27 J/m² off (root mean square), but the 24 of a metal on a carbide, nitride or boride, mostly measured as liquid drops and then raised by 28% (the median by which the solid metals' calculated surface energies exceed their liquids' measured surface tensions), were 1.3 J/m² too high on average, and their differences hardly beat predicting none (1.15 against 1.26 J/m²). The work functions of 41 faces, nearly all of elements, were 0.31 eV off, and 0.11 eV too low on average. Works between other compounds, and the distance, are unchecked. About a fifth of the library was added after this comparison: most of its magnets, ordered alloys and semimetals, every crystal of over 24 atoms, and those with Pr, Nd or a noble gas.", "properties": {"work of separation": {"bar": "missed, with an error in a change of 1.18 J/m², against a bar of 0.45 and 1.44 for predicting no change", "least_change_taken_as_resolved": "1.45 J/m²"}, "contact potential": {"bar": "missed, with an error in a change of 0.41 eV, against a bar of 0.30 and 0.82 for predicting no change", "least_change_taken_as_resolved": "0.45 eV"}}}, "no_result": "The electrons did not reach self-consistency.", "run_times": ["structure search with the learned potential PET-MAD and D3 (102 atoms): 122 s on 16 vCPUs (Intel Xeon).", "r²SCAN+rVV10 relaxation of a slab in our DFT code, with no result: 11,901 s on 16 vCPUs (AMD EPYC).", "r²SCAN+rVV10 relaxation of a slab in our DFT code, 2 runs (48 to 54 atoms): 28 to 187 s each on 16 vCPUs (AMD EPYC).", "r²SCAN+rVV10 single point of a slab in our DFT code, 2 runs (48 to 54 atoms): 21 to 63 s each on 16 vCPUs (AMD EPYC)."]}